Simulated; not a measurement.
{"property": "migration barrier of a dopant or an impurity", "host": "AlN", "host_structure": "wurtzite", "guest": "Mg", "defect": "interstitial Mg", "charge": 2, "unpaired_electrons": 0, "choice_of_charge": "Only this charge was tried. It needn't be the stable one at a given Fermi level.", "definition": "The highest point of the lowest path that was found on which the guest can travel without end in at least one direction, counted from the defect's lowest form (a form is a relaxed local minimum), at a fixed charge and spin. As for diffusion in equilibrium, the path needn't pass through that form, though a guest that starts there has to get out of it first. The guest may take a host atom's site while that atom stays beside it (within 3.3 Å for the lowest form, unless the path has a lower one, and about 4.7 Å on the way, or 0.3 Å more in the larger cell). It leaves out the energy to form the defect, and any trapping at others.", "method": "Plane-wave PAW DFT in our DFT code, on the host's r²SCAN lattice, with the supercell fixed and all atoms free. Forms were relaxed from many starts and joined by climbing-image elastic bands, in r²SCAN at 420 eV, in 96 sites with one mean-value k-point. The search then went on from its low forms and hops in 300 sites with the Γ point. In all it took 93 relaxations and 75 bands in r²SCAN. r²SCAN's barrier is from single points on the deciding structures, at 520 eV with one mean-value k-point. HSE06's adds to each of those the change from r²SCAN to HSE06 in the 96-site cell, where both relaxed the forms and the bands. HSE06 had no search of its own. The barrier has no spin polarisation. Single points at 420 eV, with the searches' k-points, then tested the lowest form and the highest saddle against r²SCAN's triplet and, if that lay under 2.5 eV above, against a start with opposite spins. Warnings about magnetism can come from those. A charged cell has a uniform background, and no correction, which would nearly cancel in a barrier. There is no zero-point, thermal, spin–orbit or added dispersion term.", "known_errors": "Against measured barriers of interstitials, r²SCAN missed 13 in covalent semiconductors, mostly silicon, by 0.11 eV on average (at worst 0.75 too low); 5 of H, Li and He in TiO₂, SnO₂ and In₂O₃ by 0.42 eV on average (at worst 1.15 too low); and 10 loosely measured ones, most in nitrides, by 0.43 eV on average (at worst 1.15 too low). HSE06 did about as well. None was of a halogen or in HfO₂, ZrO₂ or Al₂O₃, and a measured barrier can include trapping or be along a harder direction. The search can miss a lower form or path. A second one, with other random starts and twice the effort, moved 3 of 97 barriers by over 0.1 eV. VASP, on the same structures, came within 0.02 eV of 18 r²SCAN barriers of closed-shell defects in hosts with a gap, on average, and 0.11 at worst.", "migration_barrier_eV": {"r2SCAN": 1.88, "HSE06": 1.84}, "r2SCAN_barrier_is_for_travel": "within the (0 0 1) plane", "directions": {"about": "These are r²SCAN's as relaxed, and those by extent count from form A. Directions and planes are in the conventional cell, and stand for their equivalents, which together may span more dimensions than one path does. All but the lowest had a lighter search, and so are upper bounds.", "r2SCAN_barriers_by_extent_of_travel_eV": {"within the (0 0 1) plane": 1.88, "in all three dimensions": 2.15}}, "path": {"about": "Structures and energies here are r²SCAN's as relaxed, before the final single points, and energies count from form A. A letter stands for all of a form's copies by symmetry, and a hop may be taken either way. Up to five of the lowest forms are listed, with those on the path. Other atoms than those named may lie well off their sites.", "forms": {"A": {"r2SCAN_energy_eV": 0.0, "is": "Mg between the sites. Nearest to the guest are 3 N at 2.00 to 2.01 Å, 3 N at 2.27 Å and 3 Al at 2.28 Å."}, "B": {"r2SCAN_energy_eV": 0.09, "is": "Mg between the sites. Nearest to the guest are 5 N at 1.93 to 2.21 Å and 3 Al at 2.36 to 2.41 Å."}, "C": {"r2SCAN_energy_eV": 1.01, "is": "Mg 0.6 Å from a site of Al, with a displaced Al atom 2.4 Å from it. Nearest to the guest are 3 N at 1.87 to 2.02 Å."}, "D": {"r2SCAN_energy_eV": 1.41, "is": "Mg on a site of Al, with a displaced Al atom 2.5 Å from it. Nearest to the guest are 4 N at 1.95 to 2.15 Å."}, "E": {"r2SCAN_energy_eV": 1.52, "is": "Mg on a site of Al, with a displaced Al atom 2.6 Å from it. Nearest to the guest are 4 N at 1.97 to 2.10 Å."}}, "hops": [{"hop": 1, "between": ["C", "A"], "largest_moves": "Mg by 2.2 Å and Al by 1.8 Å", "r2SCAN_energies_along_it_eV": [1.01, 1.39, 1.88, 1.74, 1.34, 0.66, 0.0], "is_the_highest": true}], "a_sequence_of_hops_that_repeats": [1, 1], "at_the_highest_saddle": "Nearest to the guest are 3 N at 1.89 to 2.04 Å."}, "r2SCAN_as_relaxed_by_sites_in_the_supercell_eV": {"96": 1.58, "300": 1.88, "96, for the larger cell's form and saddle": 1.8}, "structures": {"about": "The cells are the host's r²SCAN ones. The atoms are those within 4.5 Å of the guest, in Å from it, as r²SCAN relaxed them. The saddle needn't lie beside the lowest form.", "space_group": "P6_3mc (186)", "conventional_cell_ang": [[3.107, 0.0, 0.0], [-1.553, 2.69, 0.0], [0.0, 0.0, 4.978]], "supercell_ang": [[0.0, 0.0, 14.935], [15.533, 0.0, 0.0], [-7.767, 13.452, 0.0]], "lowest_form": ["Mg 0.00 0.00 0.00", "N 0.00 1.77 0.95", "N 1.53 -0.88 0.95", "N -1.53 -0.88 0.95", "N 1.51 0.87 -1.46", "N -1.51 0.87 -1.46", "N 0.00 -1.74 -1.46", "Al 0.00 2.01 -1.08", "Al 1.74 -1.01 -1.08", "Al -1.74 -1.01 -1.08", "Al 1.64 0.95 1.67", "Al -1.64 0.95 1.67", "Al 0.00 -1.90 1.67", "Al 3.12 1.80 -0.90", "Al -3.12 1.80 -0.90", "Al 0.00 -3.60 -0.90", "N 3.13 1.81 1.00", "N -3.13 1.81 1.00", "N 0.00 -3.61 1.00", "Al 1.56 0.90 -3.41", "Al -1.56 0.90 -3.41", "Al 0.00 -1.80 -3.41", "Al 0.00 3.60 1.58", "Al 3.11 -1.80 1.58", "Al -3.12 -1.80 1.58", "N 1.56 0.90 3.52", "N -1.56 0.90 3.52", "N 0.00 -1.80 3.52", "N 0.00 3.72 -1.55", "N 3.22 -1.86 -1.55", "N -3.22 -1.86 -1.55", "N 1.57 -0.91 -3.94", "N 0.00 1.81 -3.94", "N -1.57 -0.91 -3.94", "Al 0.00 1.80 4.11", "Al 1.56 -0.90 4.11", "Al -1.56 -0.90 4.11"], "highest_saddle": ["Mg 0.00 0.00 0.00", "N -1.63 0.01 -0.95", "N 1.84 0.26 -0.77", "N 0.27 1.13 1.68", "Al -1.56 -1.74 -0.34", "Al 1.37 1.92 0.33", "Al 1.87 -1.66 -0.27", "N 0.19 -2.40 -0.83", "N -1.34 -1.54 1.58", "Al -1.41 0.23 2.28", "N 1.75 -1.58 1.62", "Al 1.80 0.15 2.34", "N 0.32 2.98 -0.81", "Al -1.41 0.18 -2.77", "Al -2.95 1.08 -0.28", "Al 1.74 0.23 -2.73", "Al 0.19 -2.49 2.22", "N 0.18 1.09 -3.30", "N -2.92 1.11 1.64", "Al 3.52 1.04 -0.34", "Al 0.19 -2.47 -2.77", "Al 0.12 2.95 2.34", "N 3.25 1.13 1.57", "Al 0.20 2.88 -2.71", "N -1.37 -1.62 -3.36", "Al -1.33 3.77 -0.25", "N 1.76 -1.57 -3.30", "N -3.04 -2.59 -0.91", "N -2.89 2.88 -0.85", "Al 0.20 -4.27 -0.27", "N 3.36 -2.52 -0.87", "N 1.73 3.69 1.53", "N -1.37 3.79 1.65", "N -1.35 0.22 4.14", "N 3.26 2.87 -0.82", "Al -2.92 -2.48 2.22", "Al 1.80 4.06 -0.42"]}, "warnings_in_any_run_including_those_set_aside": {"cutoff_below_recommended": "The cutoff of 420 eV is below the recommended 500 eV.", "neb_end_point": "The last end point is at least 0.070 eV higher than another geometry on the same side of the energy maximum, so the barrier from this end point is underestimated.", "lost_moment": "An atom or the cell lost its initial magnetic moment."}, "run_times": ["a first look at one charge, with several r²SCAN relaxations side by side, in our DFT code (97 atoms): 78 s on 16 vCPUs (AMD EPYC).", "a stretch of the search, which is many r²SCAN relaxations and elastic bands, in our DFT code, 3 runs (97 to 301 atoms): 896 to 3,211 s each on 16 vCPUs (AMD EPYC).", "r²SCAN single point, in our DFT code, 2 runs (97 atoms): 16 s each on 16 vCPUs (AMD EPYC).", "r²SCAN single point, at the higher cutoff and on the finer mesh, in our DFT code, 4 runs (301 atoms): 45 to 53 s each on 16 vCPUs (AMD EPYC).", "relaxations in r²SCAN and then in HSE06, in our DFT code, 2 runs (97 atoms): 40 to 49 s each on 16 vCPUs (AMD EPYC).", "elastic bands in r²SCAN and then in HSE06, with their ends' relaxations, in our DFT code, 2 runs (97 atoms): 221 to 234 s each on 16 vCPUs (AMD EPYC).", "HSE06 single point, in our DFT code (97 atoms): 33 s on 16 vCPUs (AMD EPYC).", "r²SCAN single points that test a closed shell against spin-polarised states, in our DFT code, 3 runs (97 to 301 atoms): 32 to 121 s each on 16 vCPUs (AMD EPYC)."]}